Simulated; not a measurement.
{"formula": "Sb2Te3", "space_group": "R-3m", "property": "the elastic constants, and the bulk, shear and Young's moduli", "method": {"name": "small strains, starting from the crystal as relaxed in optB86b-vdW", "program": "VASP 6.6.1", "run_in": "optB86b-vdW", "as_run": ["VASP strained the relaxed crystal, in optB86b-vdW."], "by_quantity": ["bulk modulus: optB86b-vdW, Hill's mean"], "in_general": "The cell is strained slightly along each independent direction, its atoms are relaxed, and the elastic constants are read from the stresses, in the ground state's own method and magnetic order. The moduli are Hill's means for a dense polycrystal at 0 K. They say how a perfect crystal gives at first, and nothing of when it yields or breaks. Our DFT code, VASP or ABINIT gives the forces and stresses, and our own scripts fit the constants to them. Outside our DFT code they also relax the atoms, and they correct VASP's stress for its cutoff."}, "notes": ["VASP strained the relaxed crystal, in optB86b-vdW."], "caution": "Some of these results are doubtful; see the notes after them.", "structure": {"cell": {"a": 4.312, "c": 30.369}, "sites": [["Sb", "6c", 0, 0, 0.3986], ["Te", "3a", 0, 0, 0], ["Te", "6c", 0, 0, 0.2116]], "relaxed_in": "optB86b-vdW", "starting_structure": "a measured one from the Crystallography Open Database"}, "values": {"bulk_modulus_in_GPa": 35, "shear_modulus_in_GPa": 22, "Young's_modulus_in_GPa": 55}, "notes_on_the_results": {"notes": ["Elastic constants in GPa (atoms relaxed under strains of about 2%, x along a and y in the plane of a and b): C₁₁ = 75.5, C₁₂ = 18.4, C₁₃ = 23.9, C₃₃ = 41.6, C₄₄ = 29.0, C₁₄ = −15.1.", "A polycrystal, by Hill's mean: bulk modulus 35.0 GPa, shear modulus 22.1 GPa, Young's modulus 54.7 GPa, Poisson's ratio 0.24. The crystal is so anisotropic that the mean is only a rough guide, since Reuss's and Voigt's bounds put the shear modulus between 18.5 and 25.7 GPa.", "A strain moves atoms by up to 0.10 Å, so a constant may depend on the strain's size."]}, "run_times": {"this_calculation": ["The learned potential PET-OMat, finite-difference Hessian to precondition DFT's relaxation, 5 runs (5 atoms): 8 to 9 s each on 4 vCPUs, summing to 41 s.", "VASP, optB86b-vdW relaxation in a fixed cell for the elastic constants, 5 runs (5 atoms, 16×16×16 k-mesh): from 8.3 min (3 steps) to 74 min (4 steps) on 16 vCPUs, summing to 4.5 h.", "VASP, optB86b-vdW single point for the elastic constants (5 atoms, 16×16×16 k-mesh): 4.2 min on 16 vCPUs (Intel Xeon).", "Together these used 73 vCPU-hours."]}}